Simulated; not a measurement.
{"formula": "C10H10BaO8S2", "space_group": "C2/c", "property": "spin–orbit splittings at the band edges", "method": {"name": "r²SCAN with spin–orbit coupling", "program": "dft", "known_error": "In our tests on 11 semiconductors with no atom heavier than tellurium, r²SCAN's split-off energies were typically 5% under the measured ones (in Carrier and Wei, arXiv:cond-mat/0403409), while its gaps are usually too narrow, and its spin splittings have had only one test against measurement (Sakano et al., arXiv:1205.3005)."}, "notes": ["The bands, and so the gap, were made self-consistent with spin–orbit coupling, with no atom moved.", "The crystal has an inversion, which with time reversal keeps every level twofold, so no band's spins are split.", "Coordinates of k are in the reciprocal axes of the conventional cell.", "The remaining notes are on the crystal's structure and ground state.", "The gap in r²SCAN+rVV10 is typically 20 to 30% too narrow, by our tests."], "structure": {"cell": {"a": 22.504, "b": 5.662, "c": 10.086, "beta": 92.76}, "sites": [["Ba", "4e", 0, 0.1536, 0.25], ["H", "8f", 0.0684, 0.1153, 0.5194], ["H", "8f", 0.0559, 0.3447, 0.5983], ["H", "8f", 0.1556, -0.0056, 0.0963], ["H", "8f", 0.1621, 0.3221, 0.3135], ["H", "8f", 0.2302, 0.2628, 0.702], ["C", "8f", 0.177, 0.3757, 0.9366], ["C", "8f", 0.1949, 0.4334, 0.3647], ["C", "8f", 0.2022, 0.0307, 0.0837], ["C", "8f", 0.2189, 0.2253, 0.0057], ["C", "8f", 0.2441, 0.1127, 0.6449], ["O", "8f", 0.0425, 0.1832, 0.5839], ["O", "8f", 0.0701, 0.4849, 0.8484], ["O", "8f", 0.0825, 0.3353, 0.0746], ["O", "8f", 0.0937, 0.0692, 0.8876], ["S", "8f", 0.0997, 0.3136, 0.9364]], "relaxed_in": "r²SCAN+rVV10", "starting_structure": "a measured one from the Crystallography Open Database"}, "values": {"r²SCAN_gap_without_the_coupling_eV": 3.11, "r²SCAN_gap_with_the_coupling_eV": 3.11, "valence_top_at": "near k = (0.33, 0.5, −0.5)", "conduction_bottom_at": "near k = (0.33, 0.5, −0.5)", "valence_spin_splitting_meV": 0, "valence_spin_splitting_coefficient_α_eV_Å": 0, "conduction_spin_splitting_meV": 0, "conduction_spin_splitting_coefficient_α_eV_Å": 0}, "ground_state": {"method": "r²SCAN+rVV10", "program": "dft", "energy_above_hull_meV_per_atom": 160, "magnetic_order": "none"}, "notes_on_the_results": {"notes": ["Without the coupling, neither edge is a threefold level that lies clear of the other bands, so no split-off energy is given."]}, "run_times": {"this_property": ["r²SCAN single point, 2 runs (62 atoms): 8 s (16 k-points) and 20 s (60 k-points) on 16 vCPUs (AMD EPYC).", "r²SCAN single point with band energies, 2 runs (62 atoms, 16 k-points): 14 s (bands at 18 k-points) and 19 s (bands at 29 k-points) on 16 vCPUs (AMD EPYC).", "r²SCAN+SOC single point with band energies (62 atoms, 16 k-points, with a search for the band edges over many further k-points): 32 s on 16 vCPUs (AMD EPYC).", "Together these used 25 vCPU-minutes."]}}